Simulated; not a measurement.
{"conductor": "TaN (WC type)", "boundary": "(44-81) twin boundary", "disorientation_deg": 62, "series": ["The resistance of grain boundaries in TaN (WC type): twins by 180° on planes through [1-100]", "The resistance of grain boundaries in TaN (WC type): twins by 180° about the boundary's normal", "The resistance of the (44-81) twin boundary in WC type conductors"], "method": "Landauer transmission at zero bias between two semi-infinite perfect crystals, from plane-wave PAW DFT in our DFT code, in r²SCAN, PBEsol and LDA, all on one structure. The junction's potential comes from a slab of 404 atoms, with about 25 Å or more of each crystal, k-points that span 38 Å or more, Fermi–Dirac occupations at 300 K and no search for lower electronic states. Each crystal's potential comes from a bulk run of its own. The plane waves fade out smoothly around 510 eV in r²SCAN, 480 eV in PBEsol and 510 eV in LDA. The conductance per area, G, is averaged over the electrons' energies at 300 K, with the atoms at rest, and is summed over 1,045 inequivalent k-points in r²SCAN, which the program refined. With G₁ and G₂ the perfect crystals' ballistic conductances, the specific resistance is 1/G − (1/G₁ + 1/G₂)/2, a formula that takes the arriving electrons' directions to be randomised. G is both spins' sum, as if they mixed freely in the crystals. 1 fΩ m² is 10⁻¹⁵ Ω m². In r²SCAN, PBEsol and LDA we left out the program's second self-consistent run, at 300 K and on refined k-points.", "structure_found_by": "The clean boundary is flat, ordered and at 0 K. 5,453 trials on interatomic potentials, ranked by the learned potential PET-MAD, proposed its forms, at the crystal's own composition. r²SCAN relaxed the best in a periodic bicrystal, whose boundaries are about 12 Å apart, and this is the lowest that ended soundly, or the simplest that ties with it. It was then set between two perfect crystals at r²SCAN's lattice, which were held at the offset of that bicrystal's grains, and r²SCAN relaxed the 24 Å between them again, in a slab with about 7 Å or more of each.", "tests": "On 15 ordered grain boundaries in 11 conductors, 25 Å of each crystal in the slab changed the resistance by at most 0.5%. Relaxing a region about 10 Å thicker around each of those boundaries changed its resistance by at most 2%. As a second code, SIESTA with TBtrans repeated 200 of our smaller ordered boundaries in PBEsol, on the same structures and by the same formula. Of those, 95 had a guest, and 183 were drawn at random. It gave no result on 2 more. Our DFT code's whole resistance differed from SIESTA's by a median 1.3%, and by at most 20%.", "lab_check": "We found no usable measurement of the resistance of a boundary or fault in such a compound. On elemental metals' clean boundaries this method missed its lab check, as in earlier studies, since real polycrystals resisted up to several times as much.", "doubts": ["Some of these results are doubtful; see the notes after them."], "results": {"r²SCAN": {"specific_resistance_fOhm_m2": 111, "conductance_per_fOhm_m2": 0.007157, "perfect_crystal's_ballistic_conductance_per_fOhm_m2": 0.0346, "percent_of_channels_reflected": 79.3, "specific_resistance_by_spin_fOhm_m2": {"up": 238, "down": 201}, "program's_estimate_of_the_k_sum's_error_in_the_conductance_percent": 0.9}, "PBEsol": {"specific_resistance_fOhm_m2": 63.9, "conductance_per_fOhm_m2": 0.01163, "perfect_crystal's_ballistic_conductance_per_fOhm_m2": 0.0452, "percent_of_channels_reflected": 74.3, "specific_resistance_by_spin_fOhm_m2": {"up": 127, "down": 122}, "program's_estimate_of_the_k_sum's_error_in_the_conductance_percent": 0.9}, "LDA": {"specific_resistance_fOhm_m2": 61.2, "conductance_per_fOhm_m2": 0.0121, "perfect_crystal's_ballistic_conductance_per_fOhm_m2": 0.0466, "percent_of_channels_reflected": 74.1, "specific_resistance_by_spin_fOhm_m2": {"up": 117, "down": 119}, "program's_estimate_of_the_k_sum's_error_in_the_conductance_percent": 0.9}}, "range_across_methods_as_percent_of_their_mean": 63.1, "resistivity_that_one_such_boundary_across_a_line_every_10_nm_would_add_uOhm_cm": {"r²SCAN": 1110, "PBEsol": 639, "LDA": 612}, "copper_calculated_likewise": {"boundary": "Σ5 (210)[001] symmetric tilt boundary", "specific_resistance_fOhm_m2": {"r²SCAN": 0.142, "PBEsol": 0.14, "LAK": 0.146}, "this_boundary's_over_that": {"r²SCAN": 780, "PBEsol": 460}}, "the_boundary": {"about": "In r²SCAN, for the clean boundary in the periodic bicrystal. A bond joins unlike atoms within 2.78 Å. An atom is disturbed if its neighbours lie, as a root mean square, over a tenth of the shortest bond from their places in either grain.", "lattice_constants_A": [2.937, 2.937, 2.885], "energy_J_m2": 2.686, "excess_volume_A3_per_A2": 0.48, "repeat's_area_A2": 59.2, "the_boundary's_plane_is": "no mirror or glide plane", "disturbed_atoms_per_nm2": 55.8, "net_bonds_missing_per_nm2": 20.3, "shortest_distances_A": {"bicrystal": {"N–N": 2.48, "N–Ta": 1.95, "Ta–Ta": 2.71}, "bulk": {"N–N": 2.88, "N–Ta": 2.23, "Ta–Ta": 2.88}}}, "its_electrons": {"method": "r²SCAN", "percent_reflected_at_0.15_eV_below_the_Fermi_level_at_it_and_0.15_eV_above": [70, 78, 89], "least_and_most_Bader_charge_e": {"between_the_crystals": {"N": [-1.72, -1.62], "Ta": [1.02, 2.04]}, "in_the_lower_crystal": {"N": -1.66, "Ta": 1.66}}, "least_and_most_moment_muB": {"N": [0.0, 0.02], "Ta": [-0.01, 0.25]}}, "structure": {"repeat_in_the_plane_A": [[5.0862, 0.0, 0.0], [2.5431, 11.632, 0.0]], "lower_crystal": {"fills_the_heights_below_A": 0.128, "vectors_A": [[5.0862, 0.0, 0.0], [-2.5431, 11.632, 0.0], [0.0, -2.8617, 0.3641]], "atoms_A": [["Ta", 3.97, 12.18, 4.406], ["N", 4.817, 10.935, 6.045]]}, "atoms_between_A": [["N", 4.82, 10.19, 0.22], ["Ta", 6.515, 8.762, 0.406], ["N", 4.819, 7.333, 0.587], ["Ta", 1.427, 5.903, 0.77], ["N", 4.818, 4.474, 0.947], ["Ta", 1.427, 3.041, 1.125], ["N", 4.818, 1.608, 1.305], ["Ta", 1.428, 0.174, 1.487], ["N", 2.275, 10.373, 1.676], ["Ta", 3.971, 8.945, 1.865], ["N", 2.275, 7.517, 2.05], ["Ta", 3.97, 6.09, 2.232], ["N", 2.275, 4.663, 2.404], ["Ta", 3.97, 3.228, 2.577], ["N", 2.275, 1.795, 2.752], ["Ta", 3.971, 0.358, 2.936], ["N", 4.819, 10.553, 3.131], ["Ta", 6.515, 9.129, 3.327], ["N", 4.819, 7.703, 3.515], ["Ta", 1.426, 6.278, 3.698], ["N", 4.818, 4.853, 3.862], ["Ta", 1.427, 3.416, 4.028], ["N", 4.819, 1.982, 4.197], ["Ta", 1.43, 0.54, 4.378], ["N", 7.364, 10.731, 4.584], ["Ta", 3.97, 9.312, 4.794], ["N", 2.274, 7.888, 4.988], ["Ta", 3.968, 6.467, 5.171], ["N", 2.274, 5.044, 5.321], ["Ta", 3.969, 3.603, 5.479], ["N", 2.278, 2.171, 5.632], ["Ta", 3.977, 0.721, 5.812], ["N", 4.822, 10.905, 6.027], ["Ta", 6.515, 9.496, 6.273], ["N", 4.813, 8.078, 6.466], ["Ta", 6.509, 6.655, 6.65], ["N", 4.815, 5.234, 6.791], ["Ta", 1.423, 3.791, 6.927], ["N", 4.818, 2.363, 7.067], ["Ta", 1.441, 0.901, 7.226], ["N", 7.373, 11.076, 7.477], ["Ta", 3.982, 9.684, 7.751], ["N", 2.264, 8.284, 7.976], ["Ta", 3.972, 6.842, 8.146], ["N", 2.262, 5.409, 8.251], ["Ta", 3.965, 3.967, 8.374], ["N", 2.271, 2.53, 8.469], ["Ta", 3.979, 1.078, 8.64], ["N", 4.871, 11.328, 8.817], ["Ta", 6.477, 9.889, 9.277], ["N", 4.831, 8.389, 9.426], ["Ta", 6.497, 7.046, 9.671], ["N", 4.793, 5.583, 9.769], ["Ta", 1.427, 4.117, 9.847], ["N", 4.809, 2.702, 9.933], ["Ta", 1.418, 1.211, 10.025], ["N", 7.443, 11.503, 10.222], ["N", 2.313, 8.68, 10.915], ["N", 2.313, 5.68, 10.996], ["N", 2.363, 2.706, 11.092], ["Ta", 3.858, 7.191, 11.187], ["Ta", 3.905, 4.196, 11.304], ["Ta", 3.86, 1.23, 11.408], ["Ta", 3.565, 10.314, 11.687], ["N", 5.487, 10.458, 12.009], ["Ta", 1.169, 2.673, 12.711], ["Ta", 6.286, 5.651, 12.805], ["Ta", 6.251, 8.622, 12.972], ["N", 2.745, 4.2, 13.028], ["N", 2.764, 7.143, 13.1], ["N", 2.753, 10.058, 13.49], ["Ta", 6.215, 11.473, 13.73], ["N", 5.301, 1.305, 14.028], ["Ta", 3.667, 2.657, 14.115], ["N", 5.376, 4.108, 14.204], ["Ta", 3.666, 5.556, 14.284], ["N", 5.377, 6.995, 14.39], ["Ta", 3.651, 8.413, 14.576], ["N", 5.32, 9.809, 14.847], ["Ta", 3.658, 11.282, 15.075], ["N", 2.813, 1.061, 15.343], ["Ta", 1.114, 2.497, 15.541], ["N", 2.818, 3.949, 15.694], ["Ta", 6.21, 5.374, 15.79], ["N", 2.821, 6.807, 15.935], ["Ta", 6.199, 8.225, 16.083], ["N", 2.813, 9.639, 16.314], ["Ta", 6.201, 11.07, 16.558], ["N", 0.269, 0.869, 16.781], ["Ta", 3.661, 2.313, 16.969], ["N", 5.356, 3.765, 17.119], ["Ta", 3.665, 5.189, 17.254], ["N", 5.36, 6.623, 17.41], ["Ta", 3.66, 8.042, 17.576], ["N", 5.353, 9.451, 17.789], ["Ta", 3.659, 10.889, 17.996], ["N", 2.813, 0.687, 18.206], ["Ta", 1.117, 2.126, 18.397], ["N", 2.813, 3.571, 18.568], ["Ta", 1.119, 5.001, 18.718], ["N", 2.814, 6.432, 18.887], ["Ta", 6.203, 7.855, 19.057], ["N", 2.81, 9.275, 19.253], ["Ta", 6.201, 10.706, 19.455], ["N", 0.269, 0.503, 19.65], ["Ta", 3.66, 1.942, 19.838], ["N", 5.356, 3.382, 20.013], ["Ta", 3.661, 4.812, 20.179], ["N", 5.355, 6.243, 20.352], ["Ta", 3.659, 7.668, 20.527], ["N", 5.354, 9.092, 20.717], ["Ta", 3.659, 10.524, 20.907], ["N", 2.812, 0.321, 21.099], ["Ta", 1.117, 1.756, 21.284], ["N", 2.813, 3.192, 21.464], ["Ta", 1.117, 4.623, 21.636], ["N", 2.812, 6.055, 21.814], ["Ta", 6.203, 7.482, 21.992], ["N", 2.812, 8.909, 22.178], ["Ta", 6.202, 10.34, 22.364], ["N", 0.269, 0.138, 22.551], ["Ta", 3.659, 1.571, 22.734], ["N", 5.356, 3.005, 22.916], ["Ta", 3.66, 4.436, 23.093], ["N", 5.355, 5.867, 23.274], ["Ta", 3.659, 7.296, 23.453], ["N", 5.355, 8.725, 23.637], ["Ta", 3.659, 10.155, 23.821], ["N", 5.354, 11.586, 24.005], ["Ta", 1.116, 1.386, 24.186]], "upper_crystal": {"fills_the_heights_above_A": 24.276, "vectors_A": [[-5.0862, 0.0, 0.0], [2.5431, -11.632, 0.0], [0.0, 2.8617, 0.3641]], "atoms_A": [["Ta", 3.66, -0.548, 16.538], ["N", 2.812, 0.697, 18.177]]}}, "notes_on_the_results": {"doubts": ["Few or none of the search's random starts led straight to this form, so a lower one may well exist.", "In r²SCAN, PBEsol and LDA: a crystal has few channels. "]}, "run_times": ["r²SCAN relaxation between two leads, in our DFT code, in which at least one calculation stopped for want of memory: 1,801 s on 32 vCPUs (AMD EPYC).", "r²SCAN relaxation between two leads, in our DFT code (206 atoms): 132 s on one H100.", "transmission in our DFT code, with no result as it ran out of memory, 12 runs: 5 to 1,656 s each on one H100.", "r²SCAN transmission in our DFT code, in which at least one calculation stopped for want of memory, 4 runs: 3 to 4 s each on 32 vCPUs (AMD EPYC, AMD EPYC 9755).", "PBEsol transmission in our DFT code, in which at least one calculation stopped for want of memory, 4 runs: 2 to 4 s each on 32 vCPUs (AMD EPYC, AMD EPYC 9755).", "LDA transmission in our DFT code, in which at least one calculation stopped for want of memory, 4 runs: 2 to 3 s each on 32 vCPUs (AMD EPYC 9755).", "r²SCAN transmission in our DFT code (404 atoms): 4,333 s on one H100.", "PBEsol transmission in our DFT code (404 atoms): 4,777 s on one H100.", "LDA transmission in our DFT code (404 atoms): 4,938 s on one H100."]}